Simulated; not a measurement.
{"material": "amorphous SiO₂/largely crystalline HfO₂ with an oxide layer of 75% Mg and 25% Sc", "family": "dipole layers between amorphous silica and largely crystalline hafnia", "design": {"dopant": "Mg", "codopant": "Sc", "share": 25}, "added_cations_1e14_per_cm2": {"Mg": 5.44, "Sc": 1.81}, "method": "Learned potentials made this structure. NEP89 quenched the two films, and PET-MAD relaxed them, and then, with every mass set to 25 u, melted the middle of the stack at 5000 K, held it at 3200 K for 4.5 ps, cooled it to 1400 K in 9 ps and then to 100 K, and relaxed it. r²SCAN at 500 eV (PAW, Γ point, dipole correction) then relaxed it for up to 12 steps, towards 0.12 eV/Å. Atoms tagged 0 stayed where the potentials put them, and those tagged 2 moved as one body. The undoped stacks' and crystalline oxides' values were calculated beforehand in the DFT code, with the same PAW files. A threshold shift is the vacuum step of a blank, which is the same stack with a layer of HfO₂, less this stack's.", "check_against_measurements": "This method missed its check: for six elements, differences between mean shifts were 0.32 V off, where 0.25 was allowed and predicting no change gives 0.44. That supports a large change's direction, and not its size. The other quantities are unchecked. Measured with Sc alone, in other stacks: −0.05 V for a whole film of its oxide, with fixed charge taken out (Adachi et al., ECS Transactions 11(4), 157, 2007).", "limits": "There is no silicon channel, gate metal or fixed charge, and the layer was put at the interface by hand. The potentials have no explicit long-range electrostatics. PET-MAD's energies favour large dipoles more than r²SCAN's do, so it probably exaggerates differences between layers. The slab's free faces can set its gap. The melt's height is fixed by an assumed volume for each oxide, which the added thickness mostly repeats.", "note": "This is one small glass. Its step scatters from glass to glass by 0.6 to 1.2 V, depending on the layer, so only the mean of many is a prediction. A state's shares are as the DFT code divides it among the atoms, and another division would give other shares.", "zero_of_the_shifts": "The blank only adds HfO₂ to HfO₂, which should shift nothing, yet its vacuum step lies 0.26 ± 0.05 V from that of the stack with no layer, for an unknown cause. So the zero of these shifts is unsure by about that much, and those from the blank were mostly more negative than the measured ones.", "threshold_shift_of_all_cells_V": {"mean": -0.385, "standard_error": 0.079, "cells": 128, "mean_from_the_stack_with_no_layer": -0.121}, "r2SCAN": {"vacuum_step_hafnia_less_silica_eV": -0.507, "slab_gap_eV": 4.297, "highest_filled_state_shares": {"O": 0.94, "Si": 0.0, "Hf": 0.06, "Sc": 0.0, "Mg": 0.0}, "lowest_empty_state_shares": {"O": 0.45, "Si": 0.03, "Hf": 0.36, "Sc": 0.14, "Mg": 0.02}, "threshold_shift_V": -1.078, "largest_force_left_eV_per_angstrom": 0.052, "dopants": {"Mg": {"effective_coordination_number": 4.52, "oxygen_bond_angstrom": 2.038, "share_of_its_oxygens_on_Si": 0.32, "share_of_its_oxygens_on_Hf": 0.82}, "Sc": {"effective_coordination_number": 4.68, "oxygen_bond_angstrom": 2.062, "share_of_its_oxygens_on_Si": 0.6, "share_of_its_oxygens_on_Hf": 0.5}}, "Si_O_Si_bridges": 43, "oxygens_on_one_Si": 10, "O_O_bonds": 0}, "structure_from_the_learned_potentials": {"cell_angstrom": [10.5, 10.5, 28.0], "elements": "O O Si O O O O Si O O O Si O O O Si O Si Si O O O O O O O Si O Si Si O O O Si O O Si O Si O Si O O O O Si O O Si O Si O O O O Si O O Si O O Si Si O O Si Si O Si Si O O O Hf O Hf O Hf Hf Hf Hf Hf O O O O O Hf O O O O O O O Hf O Hf O Hf O Hf O O Hf O Hf O Hf O O O Hf O O O O Hf O O O O O Hf O Hf Hf O O O Hf O Hf O O O O Hf O Hf O O O O Sc O Mg Mg Mg O O O O Mg O O O Sc O Mg Mg", "tags": "01110110011110011111010011011001010100000110011000001100011110110000110111122212122222121112121122212221112212111122212212121121121111112222212111111111111111111", "positions_angstrom": [[8.967, 6.445, 8.166], [10.052, 10.437, 13.041], [2.28, 2.858, 11.548], [5.045, 6.714, 9.778], [9.405, 0.626, 8.052], [3.883, 1.807, 13.751], [9.416, 4.829, 10.307], [9.169, 3.607, 6.297], [5.308, 5.463, 5.338], [1.929, 6.28, 13.591], [8.664, 7.356, 12.964], [7.602, 6.864, 11.83], [3.573, 7.935, 11.628], [7.286, 8.563, 7.93], [1.901, 3.538, 7.579], [0.662, 0.321, 11.974], [8.207, 0.336, 10.525], [2.029, 4.363, 8.952], [9.456, 10.461, 9.532], [2.78, 9.542, 9.686], [4.008, 9.13, 7.419], [3.616, 4.717, 9.125], [6.119, 5.39, 7.771], [0.86, 5.498, 8.84], [4.548, 10.35, 11.407], [8.533, 2.723, 11.625], [3.455, 10.267, 8.414], [7.528, 5.227, 11.906], [3.216, 9.436, 11.244], [6.698, 5.622, 6.219], [3.082, 10.198, 5.257], [0.258, 0.365, 10.405], [2.336, 0.606, 7.59], [5.916, 9.1, 15.657], [7.866, 4.524, 5.872], [1.195, 1.862, 12.289], [9.377, 0.523, 6.425], [7.292, 7.122, 5.864], [1.704, 3.716, 5.976], [3.676, 7.601, 5.123], [1.979, 0.696, 5.996], [1.969, 9.878, 12.164], [6.087, 7.365, 12.152], [3.804, 6.419, 7.303], [4.608, 0.813, 8.937], [3.152, 5.283, 13.268], [6.171, 1.869, 10.888], [8.884, 2.026, 5.973], [8.414, 7.812, 8.84], [9.402, 3.874, 7.882], [4.685, 5.792, 8.494], [0.396, 0.261, 5.848], [1.576, 3.542, 10.273], [2.383, 3.894, 12.8], [2.661, 4.949, 5.414], [9.754, 5.168, 8.787], [0.123, 4.007, 5.615], [9.888, 4.569, 12.946], [7.571, 1.42, 11.588], [4.197, 5.534, 12.058], [7.887, 7.376, 10.319], [7.172, 8.71, 6.296], [8.857, 4.298, 11.722], [3.595, 2.216, 10.943], [8.358, 9.813, 5.927], [4.127, 9.036, 5.802], [3.829, 6.07, 5.72], [2.122, 2.226, 5.42], [4.756, 6.885, 11.368], [4.768, 1.201, 10.526], [5.762, 9.239, 5.63], [9.575, 8.878, 9.188], [4.493, 1.797, 16.292], [7.079, 3.142, 17.499], [0.353, 4.557, 15.497], [3.856, 9.444, 21.342], [0.354, 5.563, 22.822], [2.103, 1.608, 22.445], [8.235, 7.406, 15.14], [7.351, 4.2, 21.352], [5.598, 5.929, 18.868], [2.104, 6.86, 22.45], [9.094, 5.61, 20.87], [7.356, 8.008, 22.877], [9.092, 0.36, 20.859], [0.354, 8.006, 22.872], [3.802, 10.012, 19.161], [0.353, 4.197, 21.347], [6.823, 2.983, 15.462], [7.479, 9.442, 15.233], [3.87, 4.518, 19.273], [5.606, 8.33, 21.061], [5.54, 4.71, 17.175], [2.103, 5.609, 20.866], [2.233, 10.038, 16.94], [0.218, 8.164, 17.006], [7.351, 2.755, 22.874], [7.353, 9.446, 21.342], [9.1, 3.084, 21.058], [8.982, 5.757, 18.665], [9.103, 8.33, 21.058], [0.352, 9.445, 21.343], [7.348, 0.313, 22.816], [0.441, 4.429, 19.101], [5.54, 1.523, 14.514], [0.35, 9.586, 19.142], [9.099, 1.61, 22.444], [5.602, 3.084, 21.06], [1.876, 0.43, 18.694], [5.605, 5.612, 20.868], [9.622, 9.875, 16.744], [3.88, 5.135, 14.704], [0.607, 3.312, 17.298], [7.323, 4.328, 19.217], [3.855, 0.31, 22.815], [2.105, 3.081, 21.055], [0.354, 2.753, 22.867], [9.108, 0.15, 18.525], [5.601, 0.361, 20.856], [3.854, 8.005, 22.872], [7.3, 6.843, 18.902], [2.104, 8.33, 21.058], [7.364, 9.743, 19.269], [5.605, 6.859, 22.455], [10.313, 7.651, 15.043], [3.922, 3.265, 17.57], [5.601, 1.606, 22.445], [8.962, 4.023, 17.255], [2.091, 7.279, 16.929], [0.345, 0.313, 22.815], [5.739, 0.291, 18.7], [5.441, 2.301, 18.589], [2.132, 5.958, 18.745], [7.55, 1.217, 17.712], [2.389, 2.296, 18.33], [7.646, 5.582, 14.923], [7.35, 5.563, 22.832], [9.102, 6.861, 22.454], [3.85, 2.753, 22.874], [3.854, 4.197, 21.349], [2.101, 0.358, 20.862], [10.489, 1.596, 18.296], [3.853, 5.563, 22.824], [3.94, 7.061, 18.73], [0.71, 3.076, 14.173], [5.974, 7.488, 15.502], [8.704, 3.997, 15.125], [0.005, 6.475, 13.428], [5.723, 5.493, 15.315], [4.974, 10.059, 14.768], [9.497, 2.217, 14.742], [7.259, 0.983, 13.142], [1.566, 2.248, 15.753], [2.03, 5.81, 15.591], [5.425, 9.408, 17.188], [2.332, 4.638, 17.195], [8.962, 7.05, 17.015], [8.905, 0.392, 14.557], [0.283, 6.914, 18.709], [3.564, 8.636, 17.593], [2.931, 0.871, 15.471]]}, "structure_after_r2SCAN": {"cell_angstrom": [10.5, 10.5, 28.0], "elements": "O O Si O O O O Si O O O Si O O O Si O Si Si O O O O O O O Si O Si Si O O O Si O O Si O Si O Si O O O O Si O O Si O Si O O O O Si O O Si O O Si Si O O Si Si O Si Si O O O Hf O Hf O Hf Hf Hf Hf Hf O O O O O Hf O O O O O O O Hf O Hf O Hf O Hf O O Hf O Hf O Hf O O O Hf O O O O Hf O O O O O Hf O Hf Hf O O O Hf O Hf O O O O Hf O Hf O O O O Sc O Mg Mg Mg O O O O Mg O O O Sc O Mg Mg", "tags": "01110110011110011111010011011001010100000110011000001100011110110000110111122212122222121112121122212221112212111122212212121121121111112222212111111111111111111", "positions_angstrom": [[8.967, 6.445, 8.166], [10.055, 10.475, 13.056], [2.269, 2.831, 11.476], [5.039, 6.767, 9.726], [9.405, 0.626, 8.052], [3.979, 1.944, 13.632], [9.424, 4.865, 10.308], [9.169, 3.607, 6.297], [5.308, 5.463, 5.338], [1.884, 6.291, 13.372], [8.657, 7.316, 12.825], [7.553, 6.815, 11.759], [3.563, 7.933, 11.604], [7.286, 8.563, 7.93], [1.901, 3.538, 7.579], [0.655, 0.294, 11.97], [8.187, 0.279, 10.494], [2.026, 4.363, 8.943], [9.455, 10.438, 9.522], [2.77, 9.552, 9.685], [4.008, 9.13, 7.419], [3.61, 4.724, 9.124], [6.119, 5.39, 7.771], [0.86, 5.498, 8.84], [4.532, 10.359, 11.403], [8.535, 2.685, 11.483], [3.455, 10.267, 8.414], [7.439, 5.172, 11.8], [3.208, 9.436, 11.242], [6.698, 5.622, 6.219], [3.082, 10.198, 5.257], [0.25, 0.332, 10.402], [2.336, 0.606, 7.59], [5.792, 9.071, 15.38], [7.866, 4.524, 5.872], [1.214, 1.83, 12.237], [9.377, 0.523, 6.425], [7.292, 7.122, 5.864], [1.704, 3.716, 5.976], [3.676, 7.601, 5.123], [1.979, 0.696, 5.996], [1.968, 9.864, 12.174], [6.054, 7.328, 12.125], [3.804, 6.419, 7.303], [4.608, 0.813, 8.937], [3.108, 5.284, 13.108], [6.173, 1.863, 10.839], [8.884, 2.026, 5.973], [8.414, 7.812, 8.84], [9.402, 3.874, 7.882], [4.685, 5.792, 8.494], [0.396, 0.261, 5.848], [1.538, 3.488, 10.208], [2.331, 3.895, 12.689], [2.661, 4.949, 5.414], [9.754, 5.168, 8.787], [0.123, 4.007, 5.615], [9.761, 4.503, 12.912], [7.566, 1.39, 11.53], [4.158, 5.497, 11.897], [7.817, 7.365, 10.268], [7.172, 8.71, 6.296], [8.785, 4.262, 11.65], [3.598, 2.232, 10.875], [8.358, 9.813, 5.927], [4.127, 9.036, 5.802], [3.829, 6.07, 5.72], [2.122, 2.226, 5.42], [4.733, 6.885, 11.313], [4.766, 1.199, 10.514], [5.762, 9.239, 5.63], [9.588, 8.856, 9.182], [4.518, 1.574, 16.247], [7.022, 3.258, 17.229], [0.339, 4.626, 15.272], [3.751, 9.558, 21.029], [0.249, 5.677, 22.509], [1.998, 1.722, 22.132], [8.19, 7.488, 14.973], [7.246, 4.314, 21.039], [5.519, 6.008, 18.558], [1.999, 6.974, 22.137], [8.989, 5.724, 20.557], [7.251, 8.122, 22.564], [8.987, 0.474, 20.546], [0.249, 8.12, 22.56], [3.693, 10.12, 18.833], [0.248, 4.311, 21.034], [6.721, 3.101, 15.188], [7.356, 9.473, 15.016], [3.789, 4.573, 18.958], [5.502, 8.444, 20.748], [5.454, 4.748, 16.888], [1.998, 5.723, 20.554], [2.057, 10.032, 16.67], [0.23, 8.296, 16.781], [7.246, 2.869, 22.561], [7.248, 9.56, 21.029], [8.995, 3.198, 20.745], [8.902, 5.888, 18.388], [8.998, 8.444, 20.745], [0.248, 9.559, 21.03], [7.243, 0.427, 22.503], [0.364, 4.507, 18.817], [5.57, 1.5, 14.412], [0.222, 9.662, 18.814], [8.994, 1.723, 22.131], [5.497, 3.197, 20.748], [1.772, 0.514, 18.413], [5.5, 5.726, 20.555], [9.556, 10.006, 16.423], [3.833, 5.155, 14.535], [0.529, 3.391, 17.074], [7.236, 4.451, 18.92], [3.75, 0.424, 22.502], [2.0, 3.194, 20.742], [0.249, 2.867, 22.554], [8.986, 0.253, 18.229], [5.496, 0.474, 20.544], [3.749, 8.119, 22.559], [7.198, 6.942, 18.616], [1.999, 8.444, 20.745], [7.238, 9.901, 18.944], [5.5, 6.973, 22.142], [10.289, 7.694, 14.861], [3.836, 3.301, 17.273], [5.496, 1.72, 22.132], [8.909, 4.145, 17.012], [2.059, 7.347, 16.672], [0.24, 0.426, 22.502], [5.602, 0.423, 18.318], [5.42, 2.444, 18.334], [2.085, 6.028, 18.466], [7.487, 1.306, 17.301], [2.335, 2.364, 18.125], [7.655, 5.653, 14.785], [7.245, 5.677, 22.519], [8.997, 6.974, 22.141], [3.745, 2.866, 22.561], [3.749, 4.311, 21.036], [1.996, 0.472, 20.549], [10.406, 1.675, 18.031], [3.748, 5.676, 22.511], [3.86, 7.141, 18.493], [0.706, 3.071, 14.047], [5.888, 7.468, 15.226], [8.715, 4.071, 14.893], [-0.046, 6.416, 13.342], [5.719, 5.463, 15.034], [4.825, 10.02, 14.501], [9.54, 2.254, 14.811], [7.274, 0.998, 13.08], [1.717, 2.348, 15.567], [2.0, 5.878, 15.372], [5.34, 9.388, 16.918], [2.274, 4.696, 16.941], [8.897, 7.258, 16.835], [8.908, 0.422, 14.604], [0.248, 6.992, 18.433], [3.488, 8.691, 17.328], [2.943, 0.811, 15.247]]}, "run_times": ["melt and quench of 2 cells with the learned potential PET-MAD, 64 runs (161 atoms): 1,972 to 5,791 s each on 4 vCPUs (AMD EPYC, Intel Xeon).", "r²SCAN relaxation, 128 runs (161 atoms): 85 to 767 s each on 16 vCPUs (AMD EPYC, Intel Xeon).", "HSE06 single point, 4 runs (161 atoms): 411 to 1,130 s each on 16 vCPUs (AMD EPYC, Intel Xeon)."]}